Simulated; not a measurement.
{"material": "amorphous Si₇₅Ca₂₅ oxynitride with 51% N", "nominal_atomic_percent": {"Ca": 10.44, "N": 29.7, "O": 28.54, "Si": 31.32}, "how_its_cells_were_made": "The learned potential PET-MAD-S 1.6 cooled 6 melts of about 101 atoms (starting temperature 3800 to 4200 K) at 83 to 92 K/ps, with its pressure corrected to DFT's, to 45% of their starting temperature, and then to 300 K in a few ps. VASP, in r²SCAN+rVV10 without spin, then relaxed each glass's atoms and volume at 0 K. Springs kept the hot anions from pairing. So fast a quench leaves more disorder than a real glass has, and the composition may really crystallise or unmix.", "cell": "Number 5 of 6. One cell's values scatter about the glass's.", "atoms_in_the_cell": {"Ca": 11, "N": 30, "O": 28, "Si": 31}, "structure": {"method": "A learned potential's quench, last relaxed in r²SCAN+rVV10 by our DFT code.", "cubic_cell_side_angstrom": 10.937, "positions_angstrom": {"Ca": [[4.65, 7.94, 2.8], [9.6, 6.0, 3.16], [5.65, 5.22, 10.34], [3.04, 2.32, 0.17], [9.48, 2.47, 0.83], [5.07, 3.78, 5.91], [1.41, 0.79, 7.44], [9.39, 1.04, 4.5], [7.05, 9.35, 5.94], [1.19, 9.62, 2.05], [0.43, 7.73, 10.03]], "N": [[3.17, 8.0, 6.46], [8.69, 8.54, 10.14], [7.07, 7.56, 3.75], [9.79, 4.9, 1.1], [1.09, 3.7, 7.55], [1.22, 9.17, 8.14], [7.38, 9.48, 1.69], [7.06, 2.17, 8.7], [4.81, 9.23, 0.84], [7.93, 5.72, 5.73], [5.51, 0.71, 2.23], [3.91, 9.03, 9.19], [3.54, 10.56, 7.37], [6.23, 4.63, 3.65], [6.73, 0.76, 0.18], [2.8, 6.47, 4.59], [1.37, 5.81, 0.4], [2.09, 3.72, 4.72], [9.48, 8.16, 2.14], [5.11, 10.66, 4.89], [9.61, 6.2, 9.27], [5.53, 6.42, 5.82], [5.21, 3.38, 1.06], [0.99, 3.1, 1.38], [9.03, 3.81, 7.43], [6.38, 4.72, 7.93], [8.01, 0.7, 6.57], [6.13, 10.75, 8.43], [3.49, 5.06, 6.94], [8.8, 3.56, 4.35]], "O": [[4.25, 2.27, 3.97], [3.53, 4.67, 2.74], [10.36, 1.02, 2.35], [0.88, 5.38, 2.93], [9.59, 8.22, 7.53], [3.07, 4.33, 9.59], [10.35, 10.51, 6.8], [2.8, 1.3, 5.71], [10.38, 1.64, 8.22], [2.16, 8.55, 0.37], [1.85, 6.22, 8.77], [2.47, 8.96, 3.76], [0.58, 8.34, 5.57], [0.15, 2.13, 5.66], [5.4, 6.07, 1.56], [1.83, 1.27, 3.32], [7.95, 4.23, 10.09], [7.54, 2.65, 2.07], [3.86, 6.77, 10.47], [5.18, 1.66, 6.7], [3.9, 0.94, 9.7], [7.27, 7.35, 7.96], [1.61, 0.58, 0.9], [6.67, 1.97, 4.35], [10.65, 4.86, 5.57], [10.38, 3.65, 9.8], [8.46, 9.83, 4.28], [8.73, 0.11, 9.18]], "Si": [[10.47, 3.29, 8.23], [2.55, 5.8, 10.26], [8.12, 8.78, 3.12], [6.71, 6.14, 4.53], [6.18, 2.01, 1.28], [0.58, 4.72, 1.35], [9.46, 4.99, 10.37], [6.79, 6.06, 7.03], [7.36, 3.28, 3.62], [0.75, 3.6, 5.8], [2.66, 2.17, 4.33], [2.14, 8.05, 5.03], [7.2, 0.64, 9.54], [2.34, 4.79, 8.07], [8.57, 8.66, 0.8], [2.87, 9.0, 7.81], [5.39, 1.02, 3.86], [0.01, 8.95, 7.01], [4.17, 0.42, 6.07], [6.6, 1.16, 7.37], [4.44, 10.65, 8.86], [8.74, 7.53, 8.79], [9.05, 4.42, 5.79], [5.1, 4.65, 2.23], [0.92, 1.56, 1.97], [3.78, 6.45, 6.08], [5.99, 10.35, 1.17], [9.27, 0.51, 7.67], [7.62, 3.75, 8.5], [2.3, 5.1, 3.71], [3.68, 8.49, 10.77]]}}, "density": {"method": "The volume that VASP's r²SCAN+rVV10 gave after the learned potential's quench.", "known_error": "It was 4% from the measured density (root mean square) in 45 oxide glasses and dense films.", "g_per_cm3": 2.77}, "thermal_conductivity": {"method": "Calculated by the harmonic theory of Allen and Feldman, in r²SCAN+rVV10 without spin, by our plane-wave PAW DFT code. That relaxed the cell's atoms again at its volume, to 0.003 eV/Å, and found its force constants by perturbation theory, at 500 eV and Γ. They were interpolated to 4×4×4 wavevectors, with the long-ranged forces of the Born charges. A mode's diffusivity sums its couplings to the others by the heat flux, and we gave that sum's delta function a Gaussian's standard deviation of 1.5 meV, which is four spacings of the lower half of the modes. The modes have Bose–Einstein statistics, and the structure is frozen at every temperature. Anharmonicity, the long free paths of sound waves, any electrons' heat and a film's interfaces are left out.", "known_error": "It usually reads low, and it failed its check on films. For about 55 bulk oxide glasses at room temperature, it gave a median 0.8 of the measured value, and 0.65 to 1.1 for eight in ten. About a quarter of those were measured as diffusivities, which we multiplied by our own heat capacities. For 19 oxide and nitride films the median was 0.8 too, but that range was 0.5 to 1.6, and it predicted the changes between one laboratory's films no better than assuming none. In–Zn and In–Ga–Zn oxides read 0.45 to 0.75, and no oxide of Hf or Zr could be checked. Other temperatures are nearly unchecked, and the cold values can be much lower still, as Si₃N₄'s was at 100 K.", "at_300_k_w_per_m_k": 0.947, "along_x_y_and_z_at_300_k_w_per_m_k": [0.901, 0.911, 1.03], "by_temperature_w_per_m_k": {"100 K": 0.43, "150 K": 0.625, "200 K": 0.766, "250 K": 0.87, "300 K": 0.947, "400 K": 1.05, "500 K": 1.11, "600 K": 1.15}}, "dielectric_response": {"method": "Perturbation theory in r²SCAN+rVV10 by our DFT code, on a shifted 2×2×2 mesh, with the ions' part from the harmonic modes at Γ. One soft mode can dominate that part in a cell.", "known_error": "These weren't themselves checked against measurements. In 356 oxide cells both constants were a median 2% above those of a method in VASP, whose static constant erred by about 25% against measured oxides. That one was 1.6 to 1.8 times too high for five of nine films with much La or Zr, and only 0.4 to 0.6 of the four highest measured constants, those of Nb₂O₅, SrTa₂O₆, LaLuO₃ and a bismuth borate.", "electronic_dielectric_constant": 3.22, "static_dielectric_constant": 8.97, "mean_born_charges_e": {"Ca": 2.41, "N": -2.24, "O": -1.93, "Si": 3.05}}, "run_times": ["r²SCAN+rVV10 relaxation, perturbation theory with a field and Allen–Feldman sums in our DFT code (100 atoms): 424 s on 16 vCPUs (AMD EPYC)."]}